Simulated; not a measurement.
{"formula": "HfN", "space_group": "Fm-3m", "property": "sound speeds, the Debye temperature, and rough estimates of the thermal conductivity", "method": {"name": "Christoffel's equation for sound, starting from the crystal as relaxed in LDA", "program": "dft", "run_in": "LDA", "by_quantity": ["Debye temperature, longitudinal speed of sound, transverse speed of sound: LDA, from the elastic constants"], "in_general": "The elastic constants, from strained cells in the ground state's own method, give the speeds and the Debye temperature. Cahill's model gives the conductivity of a glass, and Slack's formula a rough one for the crystal, with no scattering calculated and the anharmonicity guessed from Poisson's ratio. In our test on 51 measured crystals, with r²SCAN's elastic constants, Slack's was typically off by a factor of 2.6, either way. The ground state's own program gives the stresses. Our own scripts fit the elastic constants to them, and apply the published formulas."}, "values": {"longitudinal_sound_speed_of_a_polycrystal_in_km/s": 6.11, "shear_sound_speed_of_a_polycrystal_in_km/s": 3.49, "Debye_mean_of_the_sound_speeds_in_km/s": 3.81, "highest_sound_speed_in_any_direction_in_km/s": 6.87, "lowest_sound_speed_in_any_direction_in_km/s": 2.96, "acoustic_impedance_of_a_polycrystal_in_MRayl": 87.7, "Debye_temperature_from_the_elastic_constants_in_K": 508, "least_lattice_thermal_conductivity_at_300_K_by_Cahill's_model_in_W/(m_K)": 1.22, "lattice_thermal_conductivity_at_300_K_by_Slack's_formula_in_W/(m_K)": null}, "structure": {"cell": {"a": 4.468}, "sites": [["Hf", "4a", 0, 0, 0], ["N", "4b", 0.5, 0.5, 0.5]], "relaxed_in": "LDA", "starting_structure": "a measured one from the Crystallography Open Database"}, "notes_on_the_results": {"notes": ["Sound, from the elastic constants by the DFT code's LDA: in a polycrystal 6.11 km/s lengthwise and 3.49 in shear, from a bulk modulus of 304 GPa, a shear modulus of 174 GPa and a density of 14.34 g/cm³. Its acoustic impedance is 87.7 MRayl.", "The three waves' speeds in km/s are 6.87, 2.96 and 2.96 along a. Over all directions they range from 2.96 to 6.87.", "Debye temperature: 508 K, from a mean speed of 3.81 km/s, which is over the single crystal's directions and weights the slowest waves most.", "Cahill's model gives 1.22 W/(m K) at 300 K for the conductivity that its lattice would have as a glass, which is roughly the least that it could have.", "In LDA it is a metal, whose electrons carry and scatter heat, so Slack's estimate is left out."]}, "run_times": {"this_calculation": ["LDA relaxation in a fixed cell for the elastic constants, 2 runs (2 atoms, 26×26×26 k-mesh, 1 step): 12 to 13 s each on 16 vCPUs (Intel Xeon)."]}}